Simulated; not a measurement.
{"formula": "Fe2CoNi5", "space_group": "Pbam", "property": "orbital make-up of the electronic states", "method": {"name": "r²SCAN, with Löwdin's projections of the states", "program": "our DFT code", "known_error": "In our tests on 61 crystals, our DFT code and VASP agreed within 0.05 eV on a centre and 1 point on a share nine times in ten, but another choice of orbitals often changes a share by 10 to 60% of itself, and typically moves a centre by 0.1 eV, or by 0.3 for an early metal's d and 0.7 for a metal's p."}, "notes": ["Our DFT code projects the states on free atoms' orbitals, made orthogonal by Löwdin's method, and our own script averages over energy, so counts and shares are approximate.", "A shell's centre is the mean energy of the middle 80% of its filled states, over all its element's atoms, and its marks are the means around their 10% and 90% points. Its count includes its share of the bonds, so a formally empty shell has one too.", "Energies are from the Fermi level, and states are counted down to −12 eV. A shell may have gaps between its marks, so its centre is a mean and needn't be a level. Weight in a distant band can pull a mark far out, and the centre too.", "Densities of states are of both spins, and are converged to about 5%, except beside narrow peaks and in dips. Those at the Fermi level are averaged over about 0.1 eV, so beside a steep edge they take in its tail.", "The rest of the states lies in shells that aren't named, such as most elements' outer s, or in no orbital, as between the atoms. Most metals' empty p shells aren't projected on, so their neighbours' counts and shares take in part of that weight.", "The remaining notes are on the crystal's structure and ground state.", "r²SCAN puts the magnetic metals Cr, Fe and Co too low in energy beside many of their compounds, so one that has been made can seem unstable, most of all where that element is among its competing phases.", "r²SCAN can give a metal moments that are too large, or that the real one lacks, and can choose the wrong order."], "structure": {"cell": {"a": 4.98, "b": 9.967, "c": 3.501}, "sites": [["Fe", "4g", 0.2428, 0.1232, 0], ["Co", "2b", 0, 0, 0.5], ["Ni", "2d", 0, 0.5, 0.5], ["Ni", "4g", 0.2427, 0.3736, 0], ["Ni", "4h", 0.0081, 0.7497, 0.5]], "relaxed_in": "r²SCAN", "starting_structure": "a calculated one from the Alexandria database"}, "values": {"filled_shells": {"Fe 3d": {"electrons_per_atom": 6.6, "centre_eV": -3.56, "lower_mark_eV": -5.4, "upper_mark_eV": -1.3}, "Co 3d": {"electrons_per_atom": 7.8, "centre_eV": -2.51, "lower_mark_eV": -4.7, "upper_mark_eV": -0.7}, "Ni 3d": {"electrons_per_atom": 8.8, "centre_eV": -2.41, "lower_mark_eV": -4.4, "upper_mark_eV": -1.0}}, "states_at_the_fermi_level_per_eV_per_atom": 0.39, "mean_states_per_eV_per_atom_in_ranges_from_the_fermi_level": {"−1.5 to 0 eV": 1.39, "−0.3 to 0 eV": 0.49, "0 to 0.3 eV": 0.46, "0 to 1.5 eV": 0.93}, "shares_at_the_fermi_level_percent": {"Ni 3d": 56, "Co 3d": 12, "Fe 3d": 11, "the rest": 21}, "states_at_the_fermi_level_per_eV_per_atom_of_its_element": {"Fe 3d": 0.17, "Co 3d": 0.36, "Ni 3d": 0.35}}, "ground_state": {"method": "r²SCAN", "program": "our DFT code", "energy_above_hull_meV_per_atom": 10, "magnetic_order": "ferromagnetic"}, "notes_on_the_results": {"notes": ["Within 1.5 eV of the Fermi level the density of states, per eV and atom and averaged over about 0.1 eV, is highest (3.54) at −1.40 eV. It stays above half of that from −2.33 to −1.18 eV, which reaches beyond those 1.5 eV. Within 1.5 eV of the Fermi level it is lowest (0.39) at the Fermi level."]}, "run_times": {"this_property": ["Our DFT code, r²SCAN single point with density of states (16 atoms, 280 k-points, 1,729-point k-mesh for the density of states, spin-polarised): 95 s on 16 vCPUs (AMD EPYC)."]}}